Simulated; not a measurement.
{"formula": "Rh10GeAs4", "space_group": "R-3m", "property": "relaxed structure and formation energy", "method": {"name": "r²SCAN", "program": "dft", "known_error": "On compounds other than oxides and halides in our tests, it missed measured formation enthalpies by 0.06 eV per atom and volumes by 1.6% on average. Its competing phases and elements may have used any of our builds. Put on one zero, their energies agreed within 0.13 meV per atom in nine of ten, but about one magnetic run in fifty ended in another state."}, "notes": ["A learned potential took the relaxation's first steps, and DFT finished it. No distortion of lower symmetry was looked for, except any that an order of spins or orbitals brings, so the crystal may be unstable against one.", "The hull is built from a list of measured and predicted phases of these elements, in the same method. Most of those were relaxed by a learned potential and then loosely by DFT, which in a few left the potential's cell as it was.", "In our tests the cohesive energies of 22 transition metals missed by 0.4 eV per atom on average, and a compound carries its elements' errors in proportion.", "The states at the Fermi level are averaged over about 0.1 eV.", "A label such as Rh1 counts that element's sites, in the structure's order.", "The formation energy is relative to fcc Rh, diamond Ge and black As (not its usual form).", "Our list of phases has no other structure of this formula, so none was compared."], "values": {"formation_energy_eV_per_atom": -0.508, "energy_above_hull_meV_per_atom": 6, "cohesive_energy_eV_per_atom": 5.16, "band_gap_eV": 0.0, "states_at_fermi_level_per_eV_per_atom": 0.4, "unenhanced_sommerfeld_coefficient_mJ_per_K2_per_mol_of_atoms": 0.95, "density_g_per_cm3": 10.09, "volume_Å3_per_atom": 15.38, "magnetic_order": "none", "dimensions_of_bonding": 3, "is_polar": false, "nearest_neighbours_Å": {"Rh–As": 2.43, "Rh–Ge": 2.47}, "neighbours": {"Rh1": "3 As at 2.45 Å, 1 Ge at 2.49 Å and 6 Rh (3 at 2.83 and 3 at 2.85 Å)", "Rh2, Rh3 and Rh5": "4 As at 2.45 to 2.47 Å and 6 Rh at 2.83 to 2.85 Å [RhAs₄ tetrahedron]", "Rh4": "1 As at 2.43 Å, 3 Ge at 2.47 Å and 6 Rh (3 at 2.85 and 3 at 2.87 Å)", "Ge": "8 Rh (6 at 2.47 and 2 at 2.49 Å) [cube]", "As1 and As2": "8 Rh at 2.43 to 2.47 Å [AsRh₈ cube]"}, "lowest_mixture_of_other_formulas": [{"formula": "Rh2As", "space_group": "Fm-3m", "share_of_atoms": 0.8, "formation_energy_eV_per_atom": -0.525, "structure_is_from": "the Materials Project"}, {"formula": "Rh2Ge", "space_group": "Pnma", "share_of_atoms": 0.2, "formation_energy_eV_per_atom": -0.468, "structure_is_from": "the Materials Project"}], "energy_above_that_mixture_meV_per_atom": 6}, "structure": {"cell": {"a": 4.027, "c": 49.264}, "sites": [["Rh", "6c", 0, 0, 0.0506], ["Rh", "6c", 0, 0, 0.15], ["Rh", "6c", 0, 0, 0.2498], ["Rh", "6c", 0, 0, 0.3503], ["Rh", "6c", 0, 0, 0.45], ["Ge", "3a", 0, 0, 0], ["As", "6c", 0, 0, 0.2], ["As", "6c", 0, 0, 0.3998]], "relaxed_in": "r²SCAN", "before_relaxation": {"source": "a calculated one, made by putting other elements into a structure from the Materials Project or the Crystallography Open Database and relaxing it with the learned potential PET-OMat", "space_group": "R-3m", "cell": {"a": 4.053, "c": 49.91}, "sites": [["Rh", "6c", 0, 0, 0.0507], ["Rh", "6c", 0, 0, 0.1501], ["Rh", "6c", 0, 0, 0.2496], ["Rh", "6c", 0, 0, 0.3505], ["Rh", "6c", 0, 0, 0.45], ["Ge", "3a", 0, 0, 0], ["As", "6c", 0, 0, 0.2], ["As", "6c", 0, 0, 0.3998]]}}, "notes_on_the_results": {"notes": ["Through its 3 As, Rh1 shares edges with 3 Rh, and corners with 15 Rh (Rh–As–Rh 71 to 179°). Through their 4 As, Rh2, Rh3 and Rh5 each share edges with 6 Rh, and corners with 16 Rh (Rh–As–Rh 109 to 180°). Through its 1 As, Rh4 shares corners with 7 Rh (Rh–As–Rh 71 to 180°). That count leaves out Ge.", "No lower state came from starting with parallel spins."]}, "run_times": {"relaxation_and_ground_state": ["The learned potential PET-MAD, first guess at the structure, which DFT may not use (15 atoms): 15 s on 4 vCPUs (AMD EPYC).", "r²SCAN single point, 5 runs (15 atoms): from 6 s (169 k-points, light settings) to 56 s (400 k-points) on 4 vCPUs, summing to 2.3 min.", "r²SCAN relaxation (15 atoms, 196 k-points, 5 steps): 13 s on 4 vCPUs (AMD EPYC 9R45).", "r²SCAN single point with band energies (15 atoms, 200 k-points, bands at 111 k-points): 32 s on 4 vCPUs (Intel Xeon 6975P-C).", "Together these used 13 vCPU-minutes."]}}